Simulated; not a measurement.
{"formula": "SnP", "space_group": "P4/mmm", "property": "relaxed structure and formation energy", "method": {"name": "r²SCAN", "program": "dft", "known_error": "On compounds other than oxides and halides in our tests, it missed measured formation enthalpies by 0.06 eV per atom and volumes by 1.6% on average. Its competing phases and elements may have used any of our builds. Put on one zero, their energies agreed within 0.13 meV per atom in nine of ten, but about one magnetic run in fifty ended in another state."}, "notes": ["A learned potential took the relaxation's first steps, and DFT finished it. No distortion of lower symmetry was looked for, except any that an order of spins or orbitals brings, so the crystal may be unstable against one.", "The values with spin–orbit coupling rest on a further run, with no atom moved. All the others leave it out.", "The hull is built from a list of measured and predicted phases of these elements, in the same method. Most of those were relaxed by a learned potential and then loosely by DFT, which in a few left the potential's cell as it was.", "The states at the Fermi level are averaged over about 0.1 eV.", "The formation energy is relative to grey Sn and black P (measured enthalpies usually start from red P or else from white P, which lies higher).", "r²SCAN puts grey tin, the reference for Sn, about 0.1 eV per atom too far below white tin, the metal (against the real difference in Mehl et al., arXiv:2010.07168). So a metal's formation energy can be about 0.1 eV too high for each Sn atom, as our fit to measured intermetallics also finds, with a wide scatter. That changes its energy above the hull only where elemental Sn is a competing phase."], "caution": "Some of these results are doubtful; see the notes after them.", "values": {"formation_energy_eV_per_atom": 0.005, "energy_above_hull_meV_per_atom": 58, "cohesive_energy_eV_per_atom": 3.32, "band_gap_eV": 0.0, "states_at_fermi_level_per_eV_per_atom": 0.24, "unenhanced_sommerfeld_coefficient_mJ_per_K2_per_mol_of_atoms": 0.58, "density_g_per_cm3": 5.4, "volume_Å3_per_atom": 23.01, "magnetic_order": "none", "formation_energy_with_spin_orbit_eV_per_atom": 0.01, "band_gap_with_spin_orbit_eV": 0.0, "states_at_fermi_level_with_spin_orbit_per_eV_per_atom": 0.24, "dimensions_of_bonding": 3, "is_polar": false, "nearest_neighbours_Å": {"P–P": 2.17, "Sn–P": 2.81}, "neighbours": {"Sn": "4 P at 2.81 Å and 2 Sn at 2.94 and 3.04 Å [SnP₄, all to one side, with angles of 89 and 162°]", "P": "1 P at 2.17 Å and 4 Sn at 2.81 Å"}, "lowest_mixture_of_other_formulas": [{"formula": "SnP2", "space_group": "Pa-3", "share_of_atoms": 0.75, "formation_energy_eV_per_atom": -0.038, "structure_is_by_analogy": true}, {"formula": "Sn", "share_of_atoms": 0.25}], "energy_above_that_mixture_meV_per_atom": 34}, "measured": ["Measured on SnP (hexagonal): density 4.98 g/cm³ (298 K)."], "structure": {"cell": {"a": 3.926, "c": 5.971}, "sites": [["Sn", "2g", 0, 0, 0.2458], ["P", "2h", 0.5, 0.5, 0.3187]], "relaxed_in": "r²SCAN", "before_relaxation": {"source": "a calculated one from the Alexandria database", "space_group": "P4/mmm", "cell": {"a": 3.937, "c": 6.064}, "sites": [["Sn", "2g", 0, 0, 0.2454], ["P", "2h", 0.5, 0.5, 0.3214]]}}, "notes_on_the_results": {"notes": ["Through its 4 P, Sn shares edges with 4 Sn, and corners with 4 Sn (Sn–P–Sn 162°).", "The crystal lies 58 meV per atom above another structure of this formula, one from our own calculations in space group P-3. That structure has a formation energy of −0.053 eV per atom and 26.4 Å³ per atom, and is listed with 16 atoms in its primitive cell. On its own mesh of k-points, that structure's gap is 0.2 eV in r²SCAN (a full calculation, which looks between those k-points, may find it up to 1 eV narrower, or closed).", "Another structure of this formula, a measured one (COD 4343767) in space group I4mm, lies 17 meV per atom below the crystal.", "The relaxed crystal is itself among the listed phases, one from Alexandria.", "No moments survive from a start with parallel spins."]}, "run_times": {"relaxation_and_ground_state": ["The learned potential PET-MAD, first guess at the structure, which DFT may not use (4 atoms): 10 s on 4 vCPUs (AMD EPYC).", "r²SCAN single point, 3 runs (4 atoms): from 5 s (384 k-points, light settings) to 8 s (384 k-points, spin-polarised, light settings) on 4 vCPUs (AMD EPYC), summing to 19 s.", "r²SCAN relaxation (4 atoms, 392 k-points, 5 steps): 9 s on 4 vCPUs (AMD EPYC).", "r²SCAN relaxation (4 atoms, 2,268 k-points, 6 steps): 12 s on 16 vCPUs (AMD EPYC).", "r²SCAN single point with band energies (4 atoms, 490 k-points, bands at 233 k-points): 11 s on 4 vCPUs (AMD EPYC).", "r²SCAN single point with density of states (4 atoms, 1,728 k-points): 16 s on 4 vCPUs (AMD EPYC).", "r²SCAN+SOC single point with density of states (4 atoms, 1,728 k-points): 14 s on 16 vCPUs (AMD EPYC).", "Together these used 11 vCPU-minutes."]}}